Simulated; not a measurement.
{"material": "amorphous Ta₀.₆Ge₀.₄O₂.₃ on Ge", "family": "amorphous insulators on silicon, germanium and other cubic channels", "design": {"channel": "Ge", "host": "Ta", "guest": "Ge", "share": 0.4, "nitrogen": 0}, "what": "one cell of amorphous Ta₀.₆Ge₀.₄O₂.₃", "formula": "Ta18Ge12O69", "method": "Quenched from the melt with the learned potential PET-MAD, which also gave the vibrations, and relaxed with its cell in r²SCAN (our DFT code). The gap with vibrations is from one snapshot, so its difference from the gap at rest is noisy. A gap is at Γ. It passes over one filled level for every 20 anions, and up to as many empty ones that are spread over fewer than ten atoms. The optical permittivity is from r²SCAN in VASP.", "check_against_measurements": {"summary": "This method failed its check, against internal photoemission from one group on 12 channels and photoemission from seven groups on silicon. Between channels, a change in the insulator's conduction edge over the channel's valence edge was 0.68 eV off (root mean square), where 0.5 was allowed and predicting no change gives 0.70. A change of insulator was 0.69 eV off for electrons, against 0.64, and 0.87 for holes, against 0.92. Without silica, both were about twice as far off as predicting no change. Against internal photoemission, the conduction edges of insulators other than silica lay 0.5 eV too low on silicon, on average, and 0.5 eV too high on germanium. Barriers for holes were 0.7 eV too high on average, and Al₂O₃'s and HfO₂'s on silicon 0.9 to 2.3 eV too high. Nine of the alloy channels weren't compared, SiGe among them. The channel's gap, which the barrier for electrons subtracts, is unchecked, as are the density, the permittivity and the bonds.", "properties": {}}, "caveats": ["By our own rule, a cell is partly crystallised if its cations' strongest Bragg peak is over half a perfect crystal's. Glassy ones have 0.15 to 0.4 of it, and some lie between.", "The hybrid's gaps of these glasses can miss those of real films by about 2 eV either way. Silica's is 9.9 eV against a measured 8.9 (Afanas'ev and Stesmans, 2000)."], "quench_ps": 13.8, "partly_crystallised": false, "density_g_cm3": 5.228, "optical_permittivity_zz": 3.199, "gap_ev": {"r2scan": 4.08, "hse06": 5.194, "dielectric_dependent_pbe0": 6.575, "dielectric_dependent_pbe0_with_vibrations": 6.577}, "cations": {"Ge": {"anions_around": 4.0, "median_bond_angstrom": 1.747}, "Ta": {"anions_around": 5.222, "median_bond_angstrom": 1.93}}, "largest_force_left_ev_angstrom": 0.06, "structure_from_learned_potential": {"lattice_angstrom": [[11.808, 0.0, 0.0], [0.0, 11.808, 0.0], [0.0, 0.0, 11.808]], "sites_fractional": [["Ge", 0.082, 0.6243, 0.4209], ["O", 0.8763, 0.9138, 0.0011], ["O", 0.5117, 0.4261, 0.9789], ["O", 0.4555, 0.2851, 0.7238], ["Ge", 0.6361, 0.3551, 0.0066], ["Ta", 0.5871, 0.4338, 0.2564], ["Ta", 0.3027, 0.9423, 0.8224], ["Ta", 0.3562, 0.6893, 0.3814], ["O", 0.661, 0.336, 0.1516], ["O", 0.5868, 0.011, 0.7742], ["O", 0.0788, 0.3989, 0.6591], ["Ta", 0.4623, 0.5811, 0.005], ["O", 0.8756, 0.4589, 0.5572], ["O", 0.9761, 0.7262, 0.1189], ["O", 0.2401, 0.223, 0.6196], ["Ta", 0.8384, 0.7722, 0.0645], ["Ta", 0.4817, 0.4688, 0.5293], ["O", 0.3241, 0.9791, 0.6624], ["Ge", 0.21, 0.2271, 0.2039], ["O", 0.7643, 0.6583, 0.5155], ["O", 0.7902, 0.552, 0.749], ["O", 0.9276, 0.387, 0.8271], ["O", 0.2307, 0.2761, 0.8477], ["O", 0.2905, 0.1549, 0.3047], ["O", 0.8991, 0.4024, 0.1547], ["Ge", 0.748, 0.5076, 0.4975], ["O", 0.3168, 0.5526, 0.3087], ["O", 0.8377, 0.2356, 0.9839], ["Ta", 0.3655, 0.6641, 0.733], ["Ge", 0.2931, 0.8888, 0.552], ["Ge", 0.8005, 0.0225, 0.4126], ["O", 0.3707, 0.7614, 0.5394], ["O", 0.6373, 0.4538, 0.579], ["O", 0.0174, 0.6165, 0.7451], ["Ge", 0.0392, 0.1466, 0.3608], ["Ge", 0.249, 0.0123, 0.3232], ["O", 0.0677, 0.3062, 0.9979], ["Ta", 0.551, 0.174, 0.7967], ["O", 0.8592, 0.8859, 0.4367], ["O", 0.545, 0.5556, 0.1669], ["Ta", 0.8577, 0.0744, 0.9707], ["O", 0.0131, 0.0936, 0.9833], ["O", 0.5926, 0.6206, 0.9066], ["O", 0.7569, 0.071, 0.5435], ["O", 0.7393, 0.0664, 0.085], ["O", 0.1748, 0.8348, 0.8056], ["Ta", 0.9265, 0.376, 0.9942], ["O", 0.7306, 0.8392, 0.1673], ["O", 0.5221, 0.3836, 0.4005], ["O", 0.8278, 0.0468, 0.8126], ["O", 0.3913, 0.106, 0.8141], ["O", 0.4096, 0.7815, 0.2697], ["Ta", 0.9389, 0.4858, 0.7067], ["O", 0.3542, 0.9315, 0.9776], ["O", 0.2208, 0.6481, 0.6719], ["Ta", 0.8516, 0.7832, 0.5579], ["Ge", 0.3271, 0.4531, 0.2008], ["O", 0.9768, 0.532, 0.0089], ["O", 0.8057, 0.6986, 0.9266], ["O", 0.2716, 0.9409, 0.1957], ["O", 0.7159, 0.4832, 0.3538], ["O", 0.0881, 0.256, 0.448], ["O", 0.1109, 0.0171, 0.3802], ["O", 0.6737, 0.1876, 0.7021], ["O", 0.7895, 0.6217, 0.1453], ["O", 0.8952, 0.1226, 0.3631], ["Ta", 0.0936, 0.7568, 0.6917], ["O", 0.1355, 0.4941, 0.4631], ["Ge", 0.7299, 0.5803, 0.8795], ["Ge", 0.6757, 0.9743, 0.1795], ["O", 0.4476, 0.7395, 0.0549], ["Ta", 0.4037, 0.8753, 0.1225], ["O", 0.9452, 0.8246, 0.6841], ["Ta", 0.7246, 0.0225, 0.6943], ["O", 0.3296, 0.4132, 0.5476], ["O", 0.2038, 0.372, 0.2149], ["O", 0.1952, 0.7162, 0.3904], ["Ta", 0.9305, 0.5622, 0.1632], ["O", 0.4815, 0.6004, 0.441], ["O", 0.7378, 0.8695, 0.6399], ["Ta", 0.1527, 0.1763, 0.9493], ["O", 0.1516, 0.8529, 0.5754], ["O", 0.4687, 0.5714, 0.6637], ["O", 0.4409, 0.362, 0.2086], ["O", 0.608, 0.2268, 0.9338], ["O", 0.0688, 0.1841, 0.2205], ["O", 0.4008, 0.8112, 0.7803], ["O", 0.9995, 0.6927, 0.527], ["Ge", 0.3182, 0.2227, 0.7414], ["O", 0.1848, 0.0522, 0.8512], ["O", 0.3253, 0.5298, 0.0769], ["Ta", 0.1724, 0.3579, 0.5422], ["O", 0.6861, 0.0178, 0.3206], ["O", 0.7492, 0.4455, 0.9573], ["O", 0.5291, 0.9661, 0.1503], ["O", 0.3632, 0.597, 0.875], ["O", 0.2514, 0.1701, 0.0717], ["O", 0.3339, 0.9524, 0.4256], ["O", 0.995, 0.5906, 0.308]]}, "structure_after_r2scan": {"lattice_angstrom": [[11.872, -0.237, -0.167], [-0.237, 11.803, -0.157], [-0.167, -0.157, 11.87]], "sites_fractional": [["Ge", 0.0798, 0.6205, 0.4271], ["O", 0.8815, 0.9115, 0.012], ["O", 0.5081, 0.4258, 0.9704], ["O", 0.4597, 0.2855, 0.7212], ["Ge", 0.6303, 0.359, 0.0039], ["Ta", 0.5808, 0.4381, 0.2507], ["Ta", 0.305, 0.9483, 0.8244], ["Ta", 0.3538, 0.6944, 0.3794], ["O", 0.6542, 0.3409, 0.1478], ["O", 0.5795, 0.014, 0.7559], ["O", 0.071, 0.3977, 0.658], ["Ta", 0.4621, 0.5826, 0.9964], ["O", 0.8671, 0.4541, 0.5571], ["O", 0.9774, 0.7261, 0.1315], ["O", 0.236, 0.2296, 0.6289], ["Ta", 0.8425, 0.769, 0.0706], ["Ta", 0.477, 0.4793, 0.5255], ["O", 0.3184, 0.9834, 0.6645], ["Ge", 0.2113, 0.2262, 0.2071], ["O", 0.7621, 0.6556, 0.5185], ["O", 0.7891, 0.5463, 0.7509], ["O", 0.9242, 0.3836, 0.8263], ["O", 0.2423, 0.28, 0.8567], ["O", 0.2907, 0.1559, 0.3082], ["O", 0.8989, 0.3985, 0.1504], ["Ge", 0.7433, 0.5052, 0.4974], ["O", 0.3166, 0.5595, 0.2963], ["O", 0.8419, 0.2292, 0.9817], ["Ta", 0.3666, 0.6751, 0.7244], ["Ge", 0.2868, 0.8901, 0.553], ["Ge", 0.8051, 0.0182, 0.4179], ["O", 0.3657, 0.766, 0.5442], ["O", 0.6298, 0.4569, 0.5763], ["O", 0.017, 0.6125, 0.748], ["Ge", 0.0427, 0.1405, 0.3578], ["Ge", 0.2495, 0.0108, 0.3215], ["O", 0.0705, 0.3078, 0.9941], ["Ta", 0.5547, 0.1774, 0.7895], ["O", 0.8648, 0.8857, 0.4439], ["O", 0.5445, 0.5581, 0.1635], ["Ta", 0.8605, 0.0688, 0.9754], ["O", 0.0161, 0.093, 0.9807], ["O", 0.5995, 0.6196, 0.9114], ["O", 0.7628, 0.0724, 0.5458], ["O", 0.746, 0.0626, 0.0913], ["O", 0.1779, 0.8354, 0.8055], ["Ta", 0.9299, 0.3722, 0.9916], ["O", 0.7306, 0.8334, 0.1656], ["O", 0.5082, 0.3984, 0.3928], ["O", 0.8207, 0.0373, 0.8195], ["O", 0.3937, 0.1106, 0.8171], ["O", 0.4077, 0.787, 0.2709], ["Ta", 0.9345, 0.4809, 0.7074], ["O", 0.3571, 0.9331, 0.9791], ["O", 0.218, 0.6478, 0.6696], ["Ta", 0.8516, 0.7831, 0.5622], ["Ge", 0.3257, 0.4557, 0.1905], ["O", 0.9799, 0.5309, 0.013], ["O", 0.8143, 0.695, 0.9297], ["O", 0.2749, 0.9413, 0.1942], ["O", 0.7122, 0.4824, 0.3532], ["O", 0.0938, 0.2514, 0.4482], ["O", 0.111, 0.0119, 0.372], ["O", 0.6837, 0.1905, 0.7071], ["O", 0.7904, 0.6153, 0.1422], ["O", 0.8992, 0.1169, 0.3642], ["Ta", 0.0929, 0.7527, 0.6922], ["O", 0.1335, 0.4924, 0.467], ["Ge", 0.733, 0.5759, 0.8812], ["Ge", 0.6813, 0.9689, 0.1813], ["O", 0.4461, 0.7388, 0.0551], ["Ta", 0.4043, 0.875, 0.1224], ["O", 0.9459, 0.8184, 0.6908], ["Ta", 0.7227, 0.0236, 0.6927], ["O", 0.3277, 0.4192, 0.5503], ["O", 0.2038, 0.3716, 0.2124], ["O", 0.1932, 0.712, 0.392], ["Ta", 0.9301, 0.5594, 0.1647], ["O", 0.4771, 0.6125, 0.4418], ["O", 0.7404, 0.8704, 0.6371], ["Ta", 0.1557, 0.1791, 0.9497], ["O", 0.1467, 0.85, 0.5767], ["O", 0.4715, 0.5873, 0.6591], ["O", 0.4348, 0.363, 0.1977], ["O", 0.608, 0.2267, 0.9318], ["O", 0.0695, 0.1809, 0.2204], ["O", 0.4031, 0.8217, 0.7807], ["O", 0.9983, 0.6871, 0.5312], ["Ge", 0.321, 0.2261, 0.7477], ["O", 0.1876, 0.0544, 0.8528], ["O", 0.3262, 0.5255, 0.0647], ["Ta", 0.1698, 0.3595, 0.5477], ["O", 0.69, 0.0078, 0.3245], ["O", 0.7488, 0.4419, 0.9552], ["O", 0.5345, 0.9635, 0.1518], ["O", 0.3696, 0.6033, 0.8643], ["O", 0.2509, 0.1711, 0.0751], ["O", 0.3283, 0.9523, 0.4283], ["O", 0.9906, 0.5837, 0.3136]]}, "run_times": ["r²SCAN and HSE06 on the channel's crystal in our DFT code (8 atoms): 44 s on 16 vCPUs (Intel Xeon).", "melt, quench and vibrations of the glass with PET-MAD, 6 runs (99 atoms): 1,919 to 2,270 s each on 4 vCPUs (AMD EPYC).", "r²SCAN relaxation of the glass in our DFT code, 6 runs (99 atoms): 188 to 647 s each on 16 vCPUs (AMD EPYC, Intel Xeon).", "levels of the glass in our DFT code, once with HSE06 and twice with dielectric-dependent PBE0, 6 runs (99 atoms): 262 to 554 s each on 16 vCPUs (AMD EPYC, Intel Xeon).", "melt and quench of the insulator on the channel with PET-MAD, 10 runs (236 atoms): 739 to 1,341 s each on 16 vCPUs (AMD EPYC, Intel Xeon).", "r²SCAN relaxation of the stack in our DFT code, 10 runs (236 atoms): 302 to 1,204 s each on 16 vCPUs (AMD EPYC, Intel Xeon)."]}